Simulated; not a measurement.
{"formula": "MgTiN2", "space_group": "I4_1/amd", "property": "dielectric response", "method": {"name": "r²SCAN perturbation theory, at 0 K", "program": "dft", "known_error": "In our tests against measurements, in r²SCAN, electronic permittivities were typically 5% off (81 crystals)."}, "caution": "Some of these results are doubtful; see the notes after them.", "structure": {"origin_choice": 2, "cell": {"a": 4.238, "c": 8.628}, "sites": [["Mg", "4a", 0, 0.75, 0.125], ["Ti", "4b", 0, 0.25, 0.375], ["N", "8e", 0, 0.25, 0.1373]], "relaxed_in": "r²SCAN", "starting_structure": "a calculated one from the Alexandria database"}, "values": {"static_permittivity": null, "electronic_permittivity": null, "ionic_permittivity": null, "refractive_index": null, "principal_refractive_indices": null, "birefringence": null, "reflectance_below_the_gap": null, "electronic_polarisability_Å3_per_formula_unit": null, "static_permittivity_tensor": null, "electronic_permittivity_tensor": null, "born_charges_e": null, "infrared_active_frequencies_cm-1": null, "permittivity_that_each_adds": null, "other_optical_frequencies_cm-1": null, "highest_polar_longitudinal_frequency_cm-1": null}, "ground_state": {"method": "r²SCAN", "program": "dft", "energy_above_hull_meV_per_atom": 38, "magnetic_order": "none"}, "notes_on_the_results": {"notes": ["The numbers that follow are only as calculated, and are too unsure to count as results. In r²SCAN the least direct gap is only 0.12 eV, under our limit of 0.3 eV, below which the response to a field may not be converged.", "Electronic permittivity ε∞, with the ions held: 11.59 in the plane of a and b and 9.96 along c, with a mean of 11.04. Well below the gap and above the vibrations, the mean gives a refractive index of 3.323, and the birefringence is 0.248, with the lower index for a field along c. The least direct gap is only 0.12 eV in r²SCAN, whose gaps are usually too narrow, so the electronic permittivity and the figures that grow with it may be too large. In our tests r²SCAN's ε∞ was 7% above measurement in GaAs, but 29% in Cu₂O, whose band edge has d states.", "Born charges in e, as means over directions: Mg +1.93 (principal values +1.74, +1.74 and +2.30), Ti +6.47 (principal values +5.55, +6.93 and +6.93), N −4.20 (principal values −6.02, −3.93 and −2.64).", "The static permittivity is too unsure to count as a result. A vibration at Γ is imaginary, at 162i cm⁻¹, so in r²SCAN the crystal would distort, unless zero-point motion or heat holds it. The ions' response holds only at a minimum. Moving the atoms along the vibration at 162i cm⁻¹ would lower the space group to Ima2 or Fdd2, or further, depending on how its components are combined. From the electrons and the real vibrations alone, the static permittivity would be 16.3 in the plane of a and b and 44.2 along c, with a mean of 25.6. That leaves out a polar vibration that came out imaginary or at zero, so a real crystal's value may be far higher for a field along that vibration's dipole.", "Optical vibrations at Γ, without the longitudinal shift, in cm⁻¹: 162i* (×2), 110i (×2), 275*, 316, 331 (×2), 353, 356*, 413* (×2), 482 (×2), 569 (×2), 580, 581, 596* (×2), 605. Those marked * are infrared-active. The lowest optical vibration's kinetic energy is 54% N and 42% Ti, and the highest one's 97% N. With the field that a long polar wave brings, the highest frequency in any direction is 714 cm⁻¹, and that vibration's kinetic energy is 71% N and 23% Ti.", "The remaining notes are on the crystal's structure and ground state.", "The crystal lies 38 meV per atom above another structure of this formula, one from the Materials Project in space group R-3m.", "In r²SCAN, a gap as narrow as this crystal's is often half the real one, or less."]}, "run_times": {"this_property": ["r²SCAN DFPT Γ-point phonons, permittivity and Born charges with their ground state (8 atoms, 600 k-points, further k-points of its own for the field's response): 38 s on 16 vCPUs (AMD EPYC)."]}}